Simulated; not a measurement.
{"formula": "SrCaSn2O6", "space_group": "Pmn2_1", "property": "vacancy", "of": {"defect": "Ca vacancy", "charge": 0}, "method": {"name": "r²SCAN supercell, relaxed in a fixed cell", "program": "dft", "known_error": "In 25 pure metals the vacancy's energy was 0.3 eV from the measured one on average and up to 1.1 eV off, and five vacancies other than O's in compounds with a gap were 0.2 to 1.1 eV too low; no alloy or metallic compound was checked, and of magnetic compounds only two oxides, whose O vacancies were 0.3 and 0.9 eV too high."}, "notes": ["It is in a supercell of 80 atoms that repeats every 11.2 Å.", "In the compound the chemical potential of Ca is at most its element's, and wherever it is lower, the vacancy costs less by as much.", "Only the neutral defect was calculated, though in a crystal with a gap a charged one may cost less.", "The values leave out spin–orbit coupling.", "The remaining notes are on the crystal's structure and ground state.", "The gap in r²SCAN is typically 20 to 30% too narrow, by our tests."], "caution": "Some of these results are doubtful; see the notes after them.", "values": {"formation_energy_with_its_atom_put_in_its_element_eV": 10.39, "the_same_with_no_atom_moved_eV": 11.23, "element_as": "fcc Ca (space group Fm-3m)", "change_of_net_moment_muB": 2.0}, "structure": {"cell": {"a": 7.989, "b": 5.718, "c": 5.622}, "sites": [["Sr", "2a", 0, 0.218, 0], ["Ca", "2a", 0, 0.698, 0.4785], ["Sn", "4b", 0.2493, 0.7526, 0.9925], ["O", "2a", 0, 0.2821, 0.5675], ["O", "2a", 0, 0.7719, 0.8938], ["O", "4b", 0.2009, 0.9524, 0.2926], ["O", "4b", 0.2068, 0.4676, 0.2087]], "relaxed_in": "r²SCAN", "starting_structure": "a calculated one from the Open Quantum Materials Database"}, "ground_state": {"method": "r²SCAN", "program": "dft", "energy_above_hull_meV_per_atom": 10, "magnetic_order": "none"}, "notes_on_the_results": {"notes": ["Relaxing moves the nearest atoms: 8 O by 0.13 to 0.23 Å outwards.", "The crystal's gap in r²SCAN is 2.91 eV, and the vacancy leaves 2.0 empty states about 0.1 eV above the valence band.", "Many real oxides, nitrides and halides trap a hole on one or two anions beside a cation's vacancy, and a functional without exact exchange tends to spread it. So such a vacancy's empty levels may lie much deeper in the gap, and nothing here shows that it is a shallow acceptor.", "A learned potential (PET-OMat) gave DFT its first guess, and found no other low minimum by pushing the atoms around this vacancy. Four further starting structures for DFT had a new bond between two of the vacancy's anions. Those gave no clearly lower form. Also relaxed: the same site from a starting structure with bonded anions, 0.51 eV higher (its largest move is O's 1.25 Å and its shortest new contact is O–O at 1.53 Å); the same site from a starting structure with bonded anions, 0.61 eV higher (its largest move is O's 1.27 Å and its shortest new contact is O–O at 1.53 Å); the same site from a starting structure with bonded anions, 0.70 eV higher (its largest move is O's 1.27 Å and its shortest new contact is O–O at 1.52 Å); the same site from a starting structure with bonded anions, 0.77 eV higher."]}, "run_times": {"this_property": ["The learned potential PET-OMat, relaxations of a supercell with a vacancy (79 atoms, 1 defect position): 51 s on 16 vCPUs (AMD EPYC).", "r²SCAN relaxation in a fixed cell, 7 runs (8 k-points): from 23 s (80 atoms, 4 steps) to 80 s (79 atoms, spin-polarised, 8 steps) on 16 vCPUs (AMD EPYC), summing to 5.5 min.", "r²SCAN single point, 15 runs (79 atoms, spin-polarised): from 27 s to 71 s (both of those: 8 k-points) on 16 vCPUs (AMD EPYC), summing to 12 min.", "r²SCAN single point, 2 runs (20 atoms): 16 s (32 k-points) and 18 s (64 k-points) on 4 vCPUs (AMD EPYC).", "Together these used 4.8 vCPU-hours.", "Its runs, timed or not, include those on the perfect crystal, but not any shared ones behind its element's energy."]}}